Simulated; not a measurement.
{"formula": "CaIn2SnO6", "space_group": "R3", "property": "Pockels effect", "method": {"name": "r²SCAN perturbation theory for χ⁽²⁾, the Raman tensors, the Born charges and the vibrations at Γ, in a clamped cell at 0 K and at low optical frequency", "program": "The DFT code, with our own scripts for combining those by Veithen, Gonze and Ghosez's formula", "known_error": "In our tests on ten bulk crystals with gaps over 1.5 eV in r²SCAN, a main entry was typically 16% from the measured one and 0.6 to 1.3 times it, but three or four times off against films of AlN and GaN, and other entries were rougher."}, "notes": ["r is in Voigt's notation, with x along a and z along c. Symmetry gives the entries that aren't listed, and all change sign in the inverted crystal.", "Each largest value is over all polarisations of the light and directions of the field. The field's sense, which isn't given, is the one that makes r positive, and its parts' signs follow that.", "A field E changes the refractive index n by −n³rE/2.", "Where a cation has a lone pair, as Pb, Bi and Sn can, r²SCAN can greatly overstate the polar distortion, as it did in PbTiO₃ and Sn₂P₂S₆.", "The values leave out spin–orbit coupling.", "The remaining notes are on the crystal's structure and ground state.", "The gap of an oxide of Zn, Cd, In or tetravalent Sn in r²SCAN is often half the real one."], "structure": {"cell": {"a": 5.53, "c": 14.744}, "sites": [["Ca", "3a", 0, 0, 0], ["In", "3a", 0, 0, 0.2156], ["In", "3a", 0, 0, 0.7206], ["Sn", "3a", 0, 0, 0.5128], ["O", "9b", 0.0118, 0.3579, 0.7827], ["O", "9b", 0.0635, 0.6897, 0.2755]], "relaxed_in": "r²SCAN", "starting_structure": "a calculated one from the Alexandria database"}, "values": {"largest_r_pm_per_V": 0.74, "largest_n3r_pm_per_V": 6.06, "largest_n3r_over_the_permittivity_along_the_field_pm_per_V": 0.53, "of_the_largest_r": {"light_polarised": "at θ = 56° from z and φ = −59° from x", "field": "at θ = 48° from z and φ = 117° from x", "electrons_part_pm_per_V": 0.1, "ions_part_pm_per_V": 0.64, "clamped_permittivity_along_the_field": 11.6, "vibrations_that_give_most": [{"frequency_cm-1": 236, "part_pm_per_V": 0.43, "kinetic_energy": "45% on Ca, 35% on O and 19% on In"}, {"frequency_cm-1": 443, "part_pm_per_V": -0.38, "kinetic_energy": "97% on O"}, {"frequency_cm-1": 268, "part_pm_per_V": 0.22, "kinetic_energy": "64% on O and 25% on Ca"}]}, "of_the_largest_n3r_over_the_permittivity": {"light_polarised": "at θ = 61° from z and φ = −59° from x", "field": "at θ = 59° from z and φ = 117° from x", "refractive_index": 2.018, "r_pm_per_V": 0.73, "electrons_part_pm_per_V": 0.19, "ions_part_pm_per_V": 0.54, "clamped_permittivity_along_the_field": 11.2, "vibrations_that_give_most": [{"frequency_cm-1": 236, "part_pm_per_V": 0.3, "kinetic_energy": "45% on Ca, 35% on O and 19% on In"}, {"frequency_cm-1": 443, "part_pm_per_V": -0.3, "kinetic_energy": "97% on O"}]}, "r_pm_per_V": {"r33": -0.63, "r13": -0.44, "r11": -0.41, "r51": 0.28, "r41": 0.02, "r22": -0.01}, "electrons_parts_pm_per_V": {"r33": 0.37, "r13": 0.15, "r11": -0.27, "r51": 0.16, "r41": 0.0, "r22": -0.06}, "ions_parts_pm_per_V": {"r33": -1.0, "r13": -0.59, "r11": -0.14, "r51": 0.13, "r41": 0.02, "r22": 0.05}, "refractive_indices_for_light_polarised": {"across c": 2.03, "along c": 1.983}}, "ground_state": {"method": "r²SCAN", "program": "dft", "energy_above_hull_meV_per_atom": 35, "magnetic_order": "none"}, "notes_on_the_results": {"notes": ["The electrons' response keeps r²SCAN's own gap, which is about 2.4 eV on its k-mesh, though a mesh can miss the band edges. The cell is clamped, as above its acoustic resonances, so the part that a piezoelectric strain adds is left out.", "The product n³r is largest for about the same light and field as r."]}, "run_times": {"this_property": ["r²SCAN DFPT Raman tensors and χ⁽²⁾ with their ground state (10 atoms, 4×4×4 k-mesh, 6×6×6 k-mesh for the density and further k-points of its own for the field's response): 2.8 min on 16 vCPUs (Intel Xeon).", "r²SCAN DFPT Γ-point phonons, permittivity and Born charges with their ground state (10 atoms, 5×5×5 k-mesh, further k-points of its own for the field's response): 52 s on 16 vCPUs (AMD EPYC).", "Together these used 58 vCPU-minutes."]}}